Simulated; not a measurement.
{"formula": "TeCl4", "space_group": "C2/c", "property": "formation and cohesive energy", "units": {"formation energy": "eV per atom", "cohesive energy": "eV per atom"}, "notes": ["The measured volume is a single paper's, mostly at room temperature, and other papers' can differ from it by 1 or 2%.", "These energies are for 0 K, without zero-point motion, and without spin–orbit coupling unless their method names it.", "The starting structure is a measured one from the Crystallography Open Database, with 40 atoms in the primitive cell.", "A method without structure_from relaxed the crystal itself. Its time sums all of its runs on this crystal, with any search of magnetic orders. A method with structure_from starts from that ground state, whose runs its time leaves out, and so does one with relaxed_again_from, which then relaxes the crystal by its own method. Runs on elements and free atoms, which many crystals share, are mostly left out too. Machines differ, so like runs' times can differ severalfold. K-points are counted before symmetry."], "caution": "Some of these results are doubtful; see the notes after them.", "calculated": {"learned potentials": [{"method": "MACE-MPA-0 (a learned potential that was trained on PBE), at its own relaxed structure and not DFT's", "program": "UPET 0.3.1; MACE 0.3.16; ASE 3.30", "values": {"formation energy": -0.623}, "vCPU_hours": 0.7, "longest_run": "The learned potentials MACE-MPA-0, PET-MAD, PET-OMat and PET-OMATPES, relaxation in each (40 atoms): 90 s on 4 vCPUs (AMD EPYC)", "time_is_shared_with": ["PET-MAD", "PET-OMATPES", "PET-OMat"]}, {"method": "PET-MAD (a learned potential that was trained on r²SCAN), at its own relaxed structure and not DFT's", "program": "UPET 0.3.1; MACE 0.3.16; ASE 3.30", "values": {"formation energy": -0.73}, "vCPU_hours": 0.7, "longest_run": "The learned potentials MACE-MPA-0, PET-MAD, PET-OMat and PET-OMATPES, relaxation in each (40 atoms): 90 s on 4 vCPUs (AMD EPYC)", "time_is_shared_with": ["PET-OMATPES", "PET-OMat", "MACE-MPA-0"]}, {"method": "PET-OMat (a learned potential that was trained on PBE), at its own relaxed structure and not DFT's", "program": "UPET 0.3.1; MACE 0.3.16; ASE 3.30", "values": {"formation energy": -0.615}, "vCPU_hours": 0.7, "longest_run": "The learned potentials MACE-MPA-0, PET-MAD, PET-OMat and PET-OMATPES, relaxation in each (40 atoms): 90 s on 4 vCPUs (AMD EPYC)", "time_is_shared_with": ["PET-MAD", "PET-OMATPES", "MACE-MPA-0"]}, {"method": "PET-OMATPES (a learned potential that was trained on r²SCAN), at its own relaxed structure and not DFT's", "program": "UPET 0.3.1; MACE 0.3.16; ASE 3.30", "values": {"formation energy": -0.736}, "vCPU_hours": 0.7, "longest_run": "The learned potentials MACE-MPA-0, PET-MAD, PET-OMat and PET-OMATPES, relaxation in each (40 atoms): 90 s on 4 vCPUs (AMD EPYC)", "time_is_shared_with": ["PET-MAD", "PET-OMat", "MACE-MPA-0"]}], "the local density approximation": [{"method": "LDA", "program": "our DFT code", "notes": ["Its PAW files were made for PBE, and in tests two programs' LDA formation energies typically differed by 0.01 eV per atom, and by 0.02 in oxides."], "values": {"formation energy": -0.796}, "volume_above_measured_percent": -11.2, "vCPU_hours": 0.8, "longest_run": "Our DFT code, LDA single point with band energies (40 atoms, 15 k-points, bands at 37 k-points): 48 s on 16 vCPUs (AMD EPYC)"}], "GGAs": [{"method": "BLYP", "program": "our DFT code", "caution": "Some of these results are doubtful; see the notes after them.", "values": {"formation energy": -0.624}, "volume_above_measured_percent": 329.1, "vCPU_hours": 1.9, "longest_run": "Our DFT code, BLYP relaxation (40 atoms, 15 k-points, 25 steps): 3.9 min on 16 vCPUs (AMD EPYC)"}, {"method": "PBE", "program": "VASP 6.6.1", "caution": "Some of these results are doubtful; see the notes after them.", "values": {"formation energy": -0.656}, "volume_above_measured_percent": 31.3}, {"method": "PBE", "program": "our DFT code", "caution": "Some of these results are doubtful; see the notes after them.", "values": {"formation energy": -0.663}, "volume_above_measured_percent": 32.3, "vCPU_hours": 0.85, "longest_run": "Our DFT code, PBE relaxation (40 atoms, 15 k-points, 13 steps): 64 s on 16 vCPUs (Intel Xeon)"}, {"method": "PBEsol", "program": "our DFT code", "values": {"formation energy": -0.677}, "volume_above_measured_percent": 10.5, "vCPU_hours": 0.77, "longest_run": "Our DFT code, PBEsol single point with band energies (40 atoms, 15 k-points, bands at 36 k-points): 51 s on 16 vCPUs (AMD EPYC)"}, {"method": "PBEsol", "program": "VASP 6.6.1", "values": {"formation energy": -0.671}, "volume_above_measured_percent": 10.0}, {"method": "revPBE", "program": "our DFT code", "caution": "Some of these results are doubtful; see the notes after them.", "values": {"formation energy": -0.614}, "volume_above_measured_percent": 80.7, "vCPU_hours": 1.2, "longest_run": "Our DFT code, revPBE relaxation (40 atoms, 15 k-points, 22 steps): 2.2 min on 16 vCPUs (AMD EPYC)"}, {"method": "RPBE", "program": "our DFT code", "caution": "Some of these results are doubtful; see the notes after them.", "values": {"formation energy": -0.621}, "volume_above_measured_percent": 52.8, "vCPU_hours": 0.97, "longest_run": "Our DFT code, RPBE single point with band energies (40 atoms, 9 k-points, bands at 37 k-points): 74 s on 16 vCPUs (Intel Xeon)"}], "GGAs with dispersion forces": [{"method": "BEEF-vdW", "program": "VASP 6.6.1", "values": {"formation energy": -0.756}, "volume_above_measured_percent": 10.2}, {"method": "optB86b-vdW", "program": "VASP 6.6.1", "values": {"formation energy": -0.794}, "volume_above_measured_percent": -2.9}, {"method": "optB88-vdW", "program": "VASP 6.6.1", "values": {"formation energy": -0.804}, "volume_above_measured_percent": -2.7}, {"method": "PBE+D3", "program": "our DFT code", "values": {"formation energy": -0.74}, "volume_above_measured_percent": -0.2, "vCPU_hours": 0.5, "longest_run": "Our DFT code, PBE+D3 single point with band energies (40 atoms, 15 k-points, bands at 45 k-points): 24 s on 16 vCPUs (AMD EPYC)"}, {"method": "rev-vdW-DF2", "program": "VASP 6.6.1", "values": {"formation energy": -0.755}, "volume_above_measured_percent": -2.2}, {"method": "revPBE+D3", "program": "our DFT code", "values": {"formation energy": -0.736}, "volume_above_measured_percent": -2.2, "vCPU_hours": 0.77, "longest_run": "Our DFT code, revPBE+D3 single point with band energies (40 atoms, 15 k-points, bands at 29 k-points): 42 s on 16 vCPUs (AMD EPYC)"}, {"method": "rVV10", "program": "VASP 6.6.1", "values": {"formation energy": -0.784}, "volume_above_measured_percent": -3.5}, {"method": "vdW-DF-cx", "program": "VASP 6.6.1", "values": {"formation energy": -0.76}, "volume_above_measured_percent": 2.3}, {"method": "vdW-DF2", "program": "VASP 6.6.1", "values": {"formation energy": -0.779}, "volume_above_measured_percent": 4.9}, {"method": "vdW-DF3-opt2", "program": "VASP 6.6.1", "values": {"formation energy": -0.78}, "volume_above_measured_percent": -4.7}, {"method": "BEEF-vdW, with its ensemble's spread", "program": "VASP 6.6.1", "relaxed_again_from": "r²SCAN+rVV10", "uncertainty_of_the_calculation": {"formation energy": 0.14}, "values": {"formation energy": -0.756}}], "meta-GGAs": [{"method": "LAK", "program": "VASP 6.6.1", "values": {"formation energy": -0.817}, "volume_above_measured_percent": -0.7}, {"method": "MS2", "program": "VASP 6.6.1", "values": {"formation energy": -0.679}, "volume_above_measured_percent": 11.8}, {"method": "revTPSS", "program": "VASP 6.6.1", "notes": ["In our tests this functional took one or more elements, which it isn't run on, to energies that seem too low by over 0.1 eV per atom. A compound could do the same."], "caution": "Some of these results are doubtful; see the notes after them.", "values": {"formation energy": -0.638}, "volume_above_measured_percent": 51.9}, {"method": "r²SCAN", "program": "our DFT code", "values": {"formation energy": -0.737, "cohesive energy": 2.23}, "volume_above_measured_percent": 6.0, "vCPU_hours": 0.67, "longest_run": "Our DFT code, r²SCAN relaxation (40 atoms, 15 k-points, 9 steps): 34 s on 16 vCPUs (AMD EPYC)"}, {"method": "r²SCAN", "program": "VASP 6.6.1", "values": {"formation energy": -0.732, "cohesive energy": 2.21}, "volume_above_measured_percent": 5.7}, {"method": "r²SCAN+D3", "program": "our DFT code", "values": {"formation energy": -0.788}, "volume_above_measured_percent": -1.7, "vCPU_hours": 0.83, "longest_run": "Our DFT code, r²SCAN+D3 single point with band energies (40 atoms, 15 k-points, bands at 29 k-points): 45 s on 16 vCPUs (AMD EPYC)"}, {"method": "r²SCAN+D4", "program": "our DFT code", "values": {"formation energy": -0.784}, "volume_above_measured_percent": -0.6, "vCPU_hours": 0.78, "longest_run": "Our DFT code, r²SCAN+D4 relaxation (40 atoms, 15 k-points, 8 steps): 42 s on 16 vCPUs (AMD EPYC)"}, {"method": "r²SCAN+rVV10", "program": "our DFT code", "values": {"formation energy": -0.803, "cohesive energy": 2.35}, "volume_above_measured_percent": -3.5, "vCPU_hours": 0.77, "longest_run": "Our DFT code, r²SCAN+rVV10 single point with band energies (40 atoms, 15 k-points, bands at 29 k-points): 48 s on 16 vCPUs (Intel Xeon)"}, {"method": "r²SCAN-L", "program": "VASP 6.6.1", "notes": ["In our tests this functional took one or more elements, which it isn't run on, to energies that seem too low by over 0.1 eV per atom. A compound could do the same."], "values": {"formation energy": -0.703}, "volume_above_measured_percent": 2.5}, {"method": "SCAN", "program": "VASP 6.6.1", "values": {"formation energy": -0.768}, "volume_above_measured_percent": 2.3}, {"method": "r²SCAN+rVV10, corrected for spin–orbit coupling", "program": "our DFT code", "structure_from": "r²SCAN+rVV10", "spin_orbit_shift_from": {"formation energy": "r²SCAN+rVV10+SOC in our DFT code", "cohesive energy": "r²SCAN+rVV10+SOC in our DFT code"}, "values": {"formation energy": -0.793}, "vCPU_hours": 0.48, "longest_run": "Our DFT code, r²SCAN+rVV10+SOC single point with band energies (40 atoms, 9 k-points, bands at 12 k-points): 1.8 min on 16 vCPUs (Intel Xeon)"}, {"method": "r²SCAN, corrected for spin–orbit coupling", "program": "our DFT code", "structure_from": "r²SCAN", "spin_orbit_shift_from": {"formation energy": "r²SCAN+SOC in our DFT code", "cohesive energy": "r²SCAN+SOC in our DFT code"}, "values": {"formation energy": -0.727}, "vCPU_hours": 0.17, "longest_run": "Our DFT code, r²SCAN+SOC single point with band energies (40 atoms, 9 k-points, bands at 12 k-points): 38 s on 16 vCPUs (AMD EPYC)"}], "hybrid functionals": [{"method": "B3LYP", "program": "our DFT code", "caution": "Some of these results are doubtful; see the notes after them.", "values": {"formation energy": -0.606}, "volume_above_measured_percent": 242.3, "vCPU_hours": 7.9, "longest_run": "Our DFT code, B3LYP relaxation (40 atoms, 3 k-points, 17 steps): 9.9 min on 32 vCPUs (AMD EPYC)"}, {"method": "HSE06", "program": "our DFT code", "caution": "Some of these results are doubtful; see the notes after them.", "values": {"formation energy": -0.631}, "volume_above_measured_percent": 30.1, "vCPU_hours": 3.1, "longest_run": "Our DFT code, HSE06 relaxation (40 atoms, 3 k-points, 11 steps): 2.4 min on 32 vCPUs (Intel Xeon)"}, {"method": "HSE06+D3", "program": "our DFT code", "values": {"formation energy": -0.712}, "volume_above_measured_percent": -3.5, "vCPU_hours": 1.8, "longest_run": "Our DFT code, HSE06+D3 relaxation (40 atoms, 4 k-points, 5 steps): 73 s on 32 vCPUs (Intel Xeon)"}, {"method": "HSEsol", "program": "our DFT code", "values": {"formation energy": -0.648}, "volume_above_measured_percent": 12.5, "vCPU_hours": 20, "longest_run": "Our DFT code, HSEsol relaxation (40 atoms, 3 k-points, 13 steps): 30 min on 32 vCPUs (Intel Xeon)"}, {"method": "PBE0", "program": "our DFT code", "caution": "Some of these results are doubtful; see the notes after them.", "values": {"formation energy": -0.631}, "volume_above_measured_percent": 30.4, "vCPU_hours": 3.5, "longest_run": "Our DFT code, PBE0 relaxation (40 atoms, 3 k-points, 11 steps): 3.7 min on 32 vCPUs (AMD EPYC)"}, {"method": "r²SCAN0", "program": "our DFT code", "values": {"formation energy": -0.682}, "volume_above_measured_percent": 6.8, "vCPU_hours": 1.9, "longest_run": "Our DFT code, r²SCAN0 relaxation (40 atoms, 3 k-points, 7 steps): 72 s on 32 vCPUs (AMD EPYC)"}, {"method": "r²SCANh", "program": "our DFT code", "values": {"formation energy": -0.714}, "volume_above_measured_percent": 6.4, "vCPU_hours": 2.4, "longest_run": "Our DFT code, r²SCANh relaxation (40 atoms, 3 k-points, 7 steps): 1.8 min on 32 vCPUs (AMD EPYC)"}, {"method": "HSE06, corrected for spin–orbit coupling", "program": "our DFT code", "structure_from": "HSE06", "spin_orbit_shift_from": {"formation energy": "r²SCAN+SOC in our DFT code"}, "caution": "Some of these results are doubtful; see the notes after them.", "values": {"formation energy": -0.621}, "vCPU_hours": 3.4, "longest_run": "Our DFT code, HSE06+SOC single point with band energies (40 atoms, 3 k-points, bands at 3 k-points): 6.1 min on 32 vCPUs (AMD EPYC)"}], "quantum Monte Carlo and coupled clusters": [{"method": "diffusion Monte Carlo", "program": "QMCPACK 4.4.0; Quantum ESPRESSO 7.5", "structure_from": "r²SCAN+rVV10", "uncertainty_of_the_calculation": {"cohesive energy": 0.07}, "notes": ["Spin–orbit coupling, which is left out, lowers the free atoms by about 0.08 eV per atom, by measured or calculated levels, so the cohesive energy of TeCl₄ is too high by up to about that much, here and in a functional alike."], "values": {"cohesive energy": 2.16}}]}, "without_a_value": [{"methods": ["HSE06 in VASP"], "why": "It gave no result. It was stopped before it finished."}, {"methods": ["AM05 in VASP"], "why": "It gave no result. The electrons did not reach self-consistency."}, {"methods": ["r²SCAN in ABINIT"], "why": "It gave no result. Our own script stopped ABINIT's run of band energies, because its log had been silent for 30 minutes. But ABINIT logs only the first k-point of such a run, so it was probably still working. That is listed as an error, though the stop was ours."}, {"methods": ["OFR2 in VASP"], "why": "Our set-up doesn't run it."}, {"methods": ["AFQMC on cohesion"], "why": "Our set-up doesn't run it: Its cell has over 96 electrons to be walked, which is too many for the memory that a run is given here, in the larger basis that a cohesive energy needs."}, {"methods": ["the RPA on formation and cohesion"], "why": "Our set-up doesn't run it: For the cell of this crystal, with 40 atoms in 1281 Å³, one of the RPA's runs could outlast the 20 hours on 32 vCPUs that a run is given here. The time also goes by a cell's electrons and its symmetry."}], "notes_on_the_results": {"notes_on_several_methods": [{"methods": ["BLYP", "PBE", "revPBE", "RPBE", "revTPSS", "B3LYP", "HSE06", "PBE0", "HSE06, corrected for spin–orbit coupling"], "note": "Its relaxation moved far from the starting structure, so its bonding may differ from the real crystal's."}, {"methods": ["BLYP", "PBE", "revPBE", "RPBE", "revTPSS", "B3LYP", "HSE06", "PBE0", "HSE06, corrected for spin–orbit coupling"], "note": "Its layers, chains or molecules are all but unbound in this functional, so its volume probably depends on where the relaxation stopped."}]}}